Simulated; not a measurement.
{"formula": "TiAl", "space_group": "P4/mmm", "property": "the elastic constants, and the bulk, shear and Young's moduli", "method": {"name": "small strains, starting from the crystal as relaxed in revTPSS", "program": "VASP 6.6.1", "run_in": "revTPSS", "as_run": ["VASP strained the relaxed crystal, in revTPSS."], "in_general": "The cell is strained slightly along each independent direction, its atoms are relaxed, and the elastic constants are read from the stresses, in the ground state's own method and magnetic order. The moduli are Hill's means for a dense polycrystal at 0 K. They say how a perfect crystal gives at first, and nothing of when it yields or breaks. Our DFT code, VASP or ABINIT gives the forces and stresses, and our own scripts fit the constants to them. Outside our DFT code they also relax the atoms, and they correct VASP's stress for its cutoff."}, "notes": ["VASP strained the relaxed crystal, in revTPSS."], "values": {"bulk_modulus_in_GPa": 122, "shear_modulus_in_GPa": 76, "Young's_modulus_in_GPa": 189}, "structure": {"cell": {"a": 2.803, "c": 4.046}, "sites": [["Ti", "1a", 0, 0, 0], ["Al", "1d", 0.5, 0.5, 0.5]], "relaxed_in": "revTPSS", "starting_structure": "a calculated one from the Materials Project"}, "notes_on_the_results": {"notes": ["Elastic constants in GPa (atoms relaxed under strains of about 2%, x along a and y in the plane of a and b): C₁₁ = 220, C₁₂ = 57.8, C₁₃ = 91.0, C₃₃ = 180, C₄₄ = 124, C₆₆ = 43.7.", "A polycrystal, by Hill's mean: bulk modulus 122 GPa, shear modulus 75.9 GPa, Young's modulus 189 GPa, Poisson's ratio 0.24."]}, "run_times": {"this_calculation": ["The learned potential PET-OMat, finite-difference Hessian to precondition DFT's relaxation, 4 runs (2 atoms): 1 to 2 s each on 4 vCPUs (AMD EPYC), summing to 5 s.", "VASP, revTPSS relaxation in a fixed cell for the elastic constants, 2 runs (2 atoms, 16,820 k-points, 1 step): 5.5 to 6.1 min each on 32 vCPUs (AMD EPYC).", "VASP, revTPSS relaxation in a fixed cell for the elastic constants, 2 runs (2 atoms, 16,820 k-points, 1 step): 3.1 to 3.2 min each on 16 vCPUs (AMD EPYC).", "Together these used 7.9 vCPU-hours."]}}